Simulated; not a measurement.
{"formula": "GaAl2P3", "space_group": "Cc", "property": "surface energy and band edges", "of": {"face": "(3 3 -1)", "terminations": ["GaAl2P3, with GaAl2P3 at 1.93 Å beneath it as cut", "GaAl2P3, with GaAl2P3 at 1.93 Å beneath it as cut"]}, "method": {"name": "r²SCAN on a slab, with HSE06 for the band edges that are marked so", "program": "dft", "known_error": "In our tests on ten faces, ionisation energies were on average 0.4 eV off in HSE06 and 0.8 in r²SCAN, and up to 1.1 and 1.7 too low (MgO), and seven faces' affinities 0.3 and 0.4 eV off on average, and up to 0.9 and 1.2; the surface energy is untested."}, "notes": ["The band edges are the crystal's own, and leave out the face's states in the gap, which either side may hold.", "The cut breaks 6.3 Al–P (2.37 Å) and 3.1 Ga–P (2.37 Å) bonds per nm², for the two new faces together.", "The slab's two sides end in the same planes, but their atoms may lie differently, so its energy and stress are their means, and any pair of numbers has one for each.", "The slab is bare and stoichiometric. A learned potential (PET-OMat) chose its cut and starting positions, from which r²SCAN relaxed it, with its middle held. A reconstruction may have been missed.", "The remaining notes are on the crystal's structure and ground state.", "The gap in r²SCAN is typically 20 to 30% too narrow, by our tests."], "values": {"mean_surface_energy_J_per_m2": 1.0, "ionisation_energy_eV": [5.82, 5.81], "electron_affinity_eV": [3.9, 3.9], "ionisation_energy_hse06_eV": [6.07, 6.06], "electron_affinity_hse06_eV": [3.79, 3.78], "empty_surface_states_below_conduction_bottom_eV": 0.46, "mean_tensile_surface_stress_averaged_over_directions_N_per_m": 0.6, "outer_atoms_move_out_from_slab_middle_A": [{"P": 0.18, "Al": -0.42, "Ga": -0.44}, {"P": 0.18, "Al": -0.43, "Ga": -0.44}]}, "structure": {"cell": {"a": 6.702, "b": 11.606, "c": 6.701, "beta": 109.48}, "sites": [["Ga", "4a", 0, 0.083, 0], ["Al", "4a", 0.0002, 0.2499, 0.5001], ["Al", "4a", 0.4996, 0.0834, 0.5], ["P", "4a", 0.3749, 0.4168, 0.1252], ["P", "4a", 0.3752, 0.2503, 0.6251], ["P", "4a", 0.3749, 0.0834, 0.125]], "relaxed_in": "r²SCAN", "starting_structure": "a calculated one from the Alexandria database", "slab": {"atoms": 108, "thickness_A": 17.4, "surface_cell": {"a": 6.7, "b": 18.95, "gamma": 90.0}}}, "ground_state": {"method": "r²SCAN", "program": "dft", "energy_above_hull_meV_per_atom": 3, "magnetic_order": "none"}, "run_times": {"this_property": ["The learned potential PET-OMat, first guess at the structure, which DFT may not use (12 atoms): 8 s on 4 vCPUs (Intel Xeon).", "The learned potential PET-OMat, screening and relaxations of candidate slabs, 5 runs (at most 128 atoms): from 28 s (1 face) to 4.1 min (15 faces) on 16 vCPUs (AMD EPYC), summing to 7.4 min.", "r²SCAN relaxation in a fixed cell, 2 runs (cell with vacuum, 4 steps): 37 s (24 atoms, 9 k-points) and 2.8 min (72 atoms, 4 k-points) on 4 vCPUs (Intel Xeon).", "r²SCAN relaxation in a fixed cell, 4 runs (cell with vacuum, 4 steps): from 17 s (36 atoms, 9 k-points) to 55 s (108 atoms, 4 k-points) on 16 vCPUs (AMD EPYC), summing to 2.1 min.", "r²SCAN single point, 11 runs: from 9 s (12 atoms, 45 k-points) to 1.8 min (72 atoms, 6 k-points, cell with vacuum) on 4 vCPUs, summing to 4.9 min.", "r²SCAN single point, 15 runs: from 14 s (36 atoms, 9 k-points, cell with vacuum) to 2.4 min (72 atoms, 45 k-points, cell with vacuum) on 16 vCPUs (AMD EPYC), summing to 13 min.", "r²SCAN single point with band energies, 3 runs (cell with vacuum): from 25 s (36 atoms, 9 k-points, bands at 20 k-points) to 1.9 min (108 atoms, 6 k-points, bands at 11 k-points) on 16 vCPUs (AMD EPYC), summing to 4.0 min.", "r²SCAN single point with band energies, 2 runs (12 atoms, bands at 1 k-point): 5 s (3×3×3 k-mesh) and 6 s (36 k-points) on 4 vCPUs (AMD EPYC).", "HSE06 single point with band energies (12 atoms, 36 k-points, bands at 2 k-points): 14 s on 16 vCPUs (AMD EPYC).", "HSE06 single point, 3 runs (cell with vacuum): from 62 s (24 atoms, 4 k-points) to 26 min (72 atoms, 4 k-points) on 16 vCPUs (AMD EPYC), summing to 36 min.", "Together these used 17 vCPU-hours.", "These runs were for 7 cuts of its faces together."]}}